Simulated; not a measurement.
{"formula": "BaHgBe2F8", "space_group": "C2/m", "property": "Bader charges", "method": {"name": "r²SCAN, with Bader's analysis of the density", "program": "our DFT code", "known_error": "In our tests on over 100 crystals, our DFT code's and VASP's mean charges of an element differed by 0.01 e in the median, and by about 0.3 e at most, in perchlorates, where our DFT code's match a calculation with all the electrons."}, "notes": ["Sites are numbered by element in the order of the structure's list, and are given only where an element's atoms differ by 0.05 e or more.", "A Bader charge is not an oxidation state: in a salt it's usually smaller, and in an alloy it also counts how the atoms share the space.", "Our own script averages the atoms' charges, and gives any maximum of the density on a bond between two like atoms of a non-metal or metalloid to those atoms.", "The values leave out spin–orbit coupling.", "The remaining notes are on the crystal's structure and ground state.", "The gap of a halide in r²SCAN is typically 25 to 35% too narrow, by our tests.", "With spin–orbit coupling a gap in r²SCAN is usually too narrow, so it needn't be nearer the real one than the gap without."], "structure": {"cell": {"a": 7.758, "b": 5.361, "c": 8.292, "beta": 94.96}, "sites": [["Ba", "2a", 0, 0, 0], ["Hg", "2c", 0, 0, 0.5], ["Be", "4i", 0.4007, 0, 0.7332], ["F", "4i", 0.2808, 0, 0.575], ["F", "4i", 0.3205, 0, 0.8997], ["F", "8j", -0.0138, 0.2617, 0.2684]], "relaxed_in": "r²SCAN", "starting_structure": "a calculated one from the Alexandria database"}, "values": {"mean_charges_e": {"Ba": 1.77, "Hg": 1.41, "Be": 1.78, "F": -0.84}, "charges_of_unlike_sites_e": {"F1": -0.81, "F2": -0.89, "F3": -0.84}, "mean_basin_volumes_Å3": {"Ba": 24.7, "Hg": 18.3, "Be": 1.3, "F": 15.3}}, "ground_state": {"method": "r²SCAN", "program": "our DFT code", "energy_above_hull_meV_per_atom": 51, "magnetic_order": "none"}, "notes_on_the_results": {"notes": ["The basins leave out 2% of the cell, where the density is under 0.001 electrons per bohr³."]}, "run_times": {"this_property": ["Our DFT code, r²SCAN single point with Bader charges (12 atoms, 256 k-points): 43 s on 4 vCPUs (Intel Xeon)."]}}